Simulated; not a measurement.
{"formula": "TiH2", "space_group": "Fm-3m", "property": "relaxed structure and ground state", "method": {"name": "optB86b-vdW", "program": "VASP 6.6.1", "in_general": "The crystal is relaxed with density functional theory in VASP, a plane-wave PAW code, using optB86b-vdW, a nonlocal van der Waals functional, with spin. DFT starts from a learned potential's guess (PET-MAD or PET-OMat) where that lies near the starting structure, and from the starting structure too where the guess goes far. A few collinear magnetic orders are tried wherever a moment survives, and the relaxation keeps the starting symmetry unless such an order lowers it. All this is at 0 K, for perfectly ordered crystals, without zero-point energy, spin–orbit coupling or a Hubbard U. VASP gives the energies, forces and stresses, and our own optimiser moves the atoms and the cell, with the stress corrected for the finite cutoff."}, "values": {"volume_Å3_per_atom": 7.11, "density_g_per_cm3": 3.88, "formation_energy_eV_per_atom": -0.527, "band_gap_eV": 0.0, "magnetic_order": "none"}, "structure": {"cell": {"a": 4.402}, "sites": [["Ti", "4a", 0, 0, 0], ["H", "8c", 0.25, 0.25, 0.25]], "relaxed_in": "optB86b-vdW", "starting_structure": "a calculated one from the Materials Project", "before_relaxation": {"space_group": "Fm-3m", "cell": {"a": 4.409}, "sites": [["Ti", "4a", 0, 0, 0], ["H", "8c", 0.25, 0.25, 0.25]]}}, "measured": ["Measured at an unlisted temperature, in space group I4/mmm: a = 3.193 Å and c = 4.267 Å (Yakel, Acta Crystallographica 11, 46, 1958; COD 2310984). That crystal had deuterium in place of hydrogen. The relaxed volume is 2.0% smaller. The relaxed crystal is more symmetric than the measured one: its cell's shape differs by strains of up to 3.8%."], "notes_on_the_results": {"notes": ["Relaxed TiH₂: space group Fm-3m, 3 atoms in the primitive cell, 7.11 Å³ per atom, 3.88 g/cm³", "Neighbours: Ti has 8 H at 1.91 Å and 12 Ti at 3.11 Å [TiH₈ cube]. H has 4 Ti at 1.91 Å.", "Formation energy: −0.527 eV per atom, from ω-Ti (space group P6/mmm; optB86b-vdW puts this form 11 meV per atom lower than hcp Ti) and H₂ molecules.", "Magnetism: no moments. Weak ones appear on a coarse mesh of k-points, but not on the finest.", "Band gap (optB86b-vdW): none, so it is a metal. The density of states at the Fermi level, averaged over about 0.1 eV, is 0.69 per eV per atom."]}, "run_times": {"this_calculation": ["The learned potential PET-MAD, first guess at the structure, which DFT may not use (3 atoms): 11 s on 4 vCPUs (AMD EPYC).", "VASP, optB86b-vdW single point, 3 runs (3 atoms, light settings): from 13 s (10×10×10 k-mesh) to 14 s (10×10×10 k-mesh, spin-polarised) on 16 vCPUs (AMD EPYC), summing to 41 s.", "The learned potential PET-OMat, finite-difference Hessian to precondition DFT's relaxation, 4 runs (3 atoms): 7 to 9 s each on 4 vCPUs (AMD EPYC), summing to 32 s.", "VASP, optB86b-vdW relaxation, 4 runs (3 atoms, 3 steps): from 31 s (17×17×17 k-mesh) to 2.4 min (17×17×17 k-mesh, spin-polarised) on 16 vCPUs (AMD EPYC), summing to 4.9 min.", "VASP, optB86b-vdW single point with band energies (3 atoms, 2,000 k-points, bands at 177 k-points): 19 s on 16 vCPUs (AMD EPYC).", "Together these used 98 vCPU-minutes."]}}